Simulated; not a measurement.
{"formula": "CuMgInTe3", "space_group": "Cm", "property": "point defect", "of": {"defect": "Te vacancy", "site": ["Te", "2a", 0.4985, 0, 0.2042]}, "method": {"name": "r²SCAN+rVV10 supercell at one k-point, searched from several starting structures in PBEsol, corrected for its size, and set against HSE06's band edges", "program": "VASP 6.6.1, with our DFT code for the band edges and the permittivity, and pydefect 0.10.1 for the correction", "known_error": "Seven anion vacancies' levels were 0.6 eV from measured ones on average; formation energies were 0.5 eV off for Schottky and Frenkel pairs, nearly all in halides, and a like calculation of neutral oxygen vacancies was 0.8 eV off."}, "notes": ["Charges from +2 to −2 were calculated, in a supercell of 48 atoms whose images lie 10.9 Å apart. There, at one mean-value k-point, away from Γ, VASP relaxed 15 defect structures with PBEsol, and then, with r²SCAN+rVV10, the best at each charge that the defect held. A relaxation stops, often at its first step in the second functional, once it is predicted to gain under 4 meV more in the first or 8 meV in the second, and that gain is counted. One that runs out of steps may have up to 50 meV left. The size correction (after Kumagai and Oba) uses a static permittivity of 10.5 to 11.0 by axis. Of three sites it is on the one that is lowest at a charge of +2, by 0.13 and 0.21 eV in PBEsol. Its other charges were started only there, and on another site its levels may differ.", "The remaining notes are on the crystal's structure and ground state.", "r²SCAN+rVV10 puts Cu's and Ag's filled d levels too high, so such a compound's gap is typically 0.6 to 1.1 eV too narrow, and can close.", "With spin–orbit coupling a gap in r²SCAN+rVV10 is usually too narrow, so it needn't be nearer the real one than the gap without."], "caution": "Some of these results are doubtful; see the notes after them.", "structure": {"cell": {"a": 14.748, "b": 4.443, "c": 6.277, "beta": 115.18}, "sites": [["Cu", "2a", 0, 0, 0], ["Mg", "2a", 0.3384, 0, 0.3245], ["In", "2a", 0.6631, 0, 0.6373], ["Te", "2a", 0.1572, 0, 0.9131], ["Te", "2a", 0.4985, 0, 0.2042], ["Te", "2a", 0.8448, 0, 0.5957]], "relaxed_in": "r²SCAN+rVV10", "starting_structure": "a calculated one, made by putting other elements into a structure from the Materials Project or the Crystallography Open Database and relaxing it with the learned potential PET-OMat"}, "values": {"host_band_gap_eV": 1.42, "stable_charges": [2, 0], "further_charges_may_be_stable": true, "transition_levels": [{"charges": "+2/0", "above_valence_band_eV": 0.08, "below_conduction_band_eV": 1.34}], "formation_energy_with_fermi_level_at_valence_band_top_eV": {"+2": 1.89, "+1": 2.53, "0": 2.05, "-1": 3.54, "-2": 5.31}, "formation_energy_with_fermi_level_in_mid_gap_eV": 2.05, "growth_for_these_energies": {"favours_the_defect": "most", "chemical_potentials_from_elements_at_0_K_eV": {"Te": -0.45}, "in_equilibrium_with": ["the phases into which the crystal would decompose, in its place", "elemental Cu", "solid CuInTe₂ from the Materials Project", "solid InTe (structure by analogy)"]}, "opposite_growth": {"chemical_potentials_from_elements_at_0_K_eV": {"Te": -0.09}, "in_equilibrium_with": ["the phases into which the crystal would decompose, in its place", "solid MgTe from the Materials Project", "solid MgTe₂ from the Materials Project"], "adds_to_formation_energy_eV": 0.37}}, "ground_state": {"method": "r²SCAN+rVV10", "program": "our DFT code", "energy_above_hull_meV_per_atom": 27, "magnetic_order": "none"}, "notes_on_the_results": {"notes": ["Aligned by the mean electrostatic potential, HSE06's valence-band top lies 0.45 eV below r²SCAN+rVV10's, and its conduction-band bottom 0.12 eV above r²SCAN+rVV10's, whose gap is 0.86 eV with the supercell's settings. These values leave out spin–orbit coupling, which narrows the ground state's gap by 0.12 eV. Unless it is said below, a deep level stays put while those edges move, so its depth changes by that edge's shift.", "The level (+2/0) takes more than one electron at once (negative U), and there the charge +1 lies 0.56 eV higher. No negative state was found to be stable in the gap (though the crossing (0/−1) lies only 0.07 eV inside the conduction band).", "At a charge of +2, its 2 nearest Cu (at first 2.57 Å away) move about 0.7 Å outwards, its nearest Mg (at first 2.77 Å away) moves about 0.6 Å outwards, and its nearest In (at first 2.77 Å away) moves about 0.75 Å outwards. At a charge of 0, its 2 nearest Cu (at first 2.57 Å away) move about 0.6 Å outwards, its nearest Mg (at first 2.77 Å away) moves about 0.3 Å inwards, and its nearest In (at first 2.77 Å away) moves about 0.85 Å inwards.", "At a charge of −2 it or the atoms near it can rearrange, but the best such structure that was found misses being stable by 0.42 eV where it comes nearest: one In atom nearby moves 1.4 Å towards the site, and then has 1 Mg at 3.10 Å, 3 Te at 3.17 to 3.39 Å and 2 Cu at 3.64 to 3.71 Å.", "These energies put the crystal 27 meV per atom above its competing phases of other formulas, which is within the functional's error, so it is taken as level with them, which narrows the chemical potentials' range or fixes them.", "That near the valence-band top, and at so high a charge, (+2/0) may not lie in the gap at all, given the error of the correction for the cell's size. Not every starting structure settled in the search for a distortion that traps an electron at a charge of +2, so a lower state at a charge of +1 may have been missed.", "These further numbers aren't settled. At a charge of +1 the search for a trapped electron found one that is bound by 1.13 eV, but its level reached the gap's other edge, where this method can't follow it.", "A separate search, for the crystal's doping limits, found this defect lower, with a formation energy at the valence-band top of 3.18 eV at a charge of −1 and 4.32 eV at −2, though perhaps on another site. So a stable charge or a level may be missing or wrong here.", "The level (+2/0) lies inside r²SCAN's own valence band, and would leave the gap if it moved with that edge to HSE06's. Only the nearest neighbours are listed, so longer bonds may be left out."]}, "run_times": {"this_property": ["Our DFT code, r²SCAN single point, 2 runs (6 atoms): 12 s (48 k-points) and 22 s (192 k-points) on 4 vCPUs (AMD EPYC).", "Our DFT code, r²SCAN single point with band energies, 2 runs (6 atoms, 135 k-points): 18 s (bands at 22 k-points) and 35 s (bands at 164 k-points) on 4 vCPUs (AMD EPYC).", "Our DFT code, HSE06 single point with band energies (6 atoms, 72 k-points, bands at 3 k-points): 80 s on 16 vCPUs (AMD EPYC).", "Our DFT code, r²SCAN single point with band energies (6 atoms, 135 k-points, bands at 4 k-points): 12 s on 4 vCPUs (Intel Xeon 6975P-C).", "Our DFT code, r²SCAN DFPT Γ-point phonons, permittivity and Born charges with their ground state (6 atoms, 135 k-points, further k-points of its own for the field's response): 4.6 min on 4 vCPUs (Intel Xeon 6975P-C).", "pydefect, finite-size charge corrections, 22 runs: 2 to 4 s each on 4 vCPUs, summing to 55 s.", "Its runs, timed or not, include those on the perfect crystal, and any on an element, but not those behind its hull of competing phases."]}}